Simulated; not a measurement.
{"formula": "Mn4AuGaN2", "space_group": "P-6m2", "property": "Mössbauer parameters", "of": {"nucleus": "197Au"}, "method": {"name": "r²SCAN", "program": "dft", "known_error": "Those of linear gold(I) were 11 to 38% too small, and those of square-planar gold(III) up to 1.9 mm/s off, most of all where the measured one is near zero. These runs use the DFT code's usual PAW data, as the ground state did."}, "notes": ["The hyperfine field rests on the calculated magnetic order, leaves out its orbital and dipolar parts, which can be as large, and isn't given as a value. It has hardly been tested at this nucleus, and may be several times off.", "Spin–orbit coupling is left out, which can move the gradients at and beside Au. In our tests it moved some heavy elements' by next to nothing, and Bi's in Bi₂Se₃ by over half.", "The gradients are those of the magnetic state, whose order, uneven filling of the orbitals or slight distortion can give a site a gradient or an asymmetry that the structure's symmetry forbids.", "The remaining notes are on the crystal's structure and ground state.", "r²SCAN can give a metal moments that are too large, or that the real one lacks, and can choose the wrong order.", "r²SCAN's large moments on Mn made several metals' volumes over 5% too large in our tests."], "caution": "The crystal's structure or ground state is in some doubt; see the notes after the results.", "structure": {"cell": {"a": 2.975, "c": 13.221}, "sites": [["Mn", "2g", 0, 0, 0.3406], ["Mn", "2h", "1/3", "2/3", 0.1669], ["Au", "1a", 0, 0, 0], ["Ga", "1d", "1/3", "2/3", 0.5], ["N", "2i", "2/3", "1/3", 0.2532]], "relaxed_in": "r²SCAN", "starting_structure": "a calculated one from the Open Quantum Materials Database"}, "values": {"sites": {"Au": {"isomer_shift_mm_per_s": null, "quadrupole_splitting_mm_per_s": -0.92, "Vzz_1e21_V_per_m2": -7.86, "asymmetry": 0.78, "Vzz_axis": "along c", "contact_hyperfine_field_T": null}}}, "ground_state": {"method": "r²SCAN", "program": "dft", "energy_above_hull_meV_per_atom": 73, "magnetic_order": "antiferromagnetic"}, "notes_on_the_results": {"notes": ["The parameters are for atoms at rest. Velocities are for the γ ray of 77.3 keV. The splitting has the sign of eQVzz, for the ground level's tabulated quadrupole moment Q of +547 mb (Stone, IAEA, INDC(NDS)-0833, 2021).", "At Au the isomer shift comes out as +1.94 mm/s.", "At Au, a coarser mesh of k-points changes the quadrupole splitting by 0.06 mm/s.", "At Au the calculation gives a contact hyperfine field of size 129.8 T.", "By Löwdin's projections in the DFT code, Au's d orbitals hold 9.70 electrons, and dxy + dx²−y² − (dxz + dyz)/2 − dz² is +0.04, with z along the axis of Vzz. These counts move charge from anions to cations, so they compare only between sites with like neighbours, and to about 0.03 electron. A positive imbalance makes Vzz more positive, but uneven p orbitals, which aren't counted, often outweigh it.", "The isomer shift is against a source in Pt, from the density at the nucleus by a straight line that is fitted to the measured shifts of 12 sites. It misses those by nearly a fifth of their range, so the shift isn't given as a value.", "The remaining notes are on the crystal's structure and ground state.", "In its magnetic order, a distortion strains the crystal by up to 1.4% and shifts atoms by up to 0.08 Å, which is averaged out in the structure that is given."]}, "run_times": {"this_property": ["r²SCAN single point with electric field gradients (16 atoms, 952 k-points, spin-polarised): 77 s on 16 vCPUs (Intel Xeon).", "r²SCAN single point with electric field gradients on a coarser k-mesh as a check (16 atoms, 432 k-points, spin-polarised): 3.8 min on 4 vCPUs (Intel Xeon).", "r²SCAN single point (16 atoms, 648 k-points, spin-polarised): 95 s on 16 vCPUs (AMD EPYC).", "Together these used 61 vCPU-minutes."]}}